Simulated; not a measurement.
{"formula": "MgSe2O5", "space_group": "Pbcn", "property": "point defect", "of": {"defect": "interstitial O"}, "method": {"name": "DD-RSH-CAM supercell at one k-point, with the atoms held where r²SCAN left them after a search in PBEsol, and corrected for its size", "program": "VASP 6.6.1, with our DFT code for the band gap and the permittivities, and pydefect 0.10.1 for the correction", "known_error": "This sort of defect wasn't checked systematically, but donors' levels deeper than 0.1 eV were 0.4 eV from measured ones on average, and anion vacancies' 0.2 eV."}, "notes": ["Charges from 0 to −2 were calculated, in a supercell of 128 atoms whose images lie 12.4 Å apart. There, at one mean-value k-point, away from Γ, VASP relaxed nine defect structures with PBEsol, and then, with r²SCAN, the best at each charge that the defect held. A relaxation stops, often at its first step in the second functional, once it is predicted to gain under 4 meV more in the first or 8 meV in the second, and that gain is counted. One that runs out of steps may have up to 50 meV left. The size correction (after Kumagai and Oba) uses a static permittivity of 6.8 to 11.4 by axis.", "VASP then ran DD-RSH-CAM on four of the defect's structures and on the perfect cell, with the atoms held. Those are the states that were stable in r²SCAN or might become so, and the hybrid hasn't tested any other charge. The valence-band top is the perfect cell's highest level, moved by r²SCAN's step from its k-point to the true top, and the gap of 5.8 eV is DD-RSH-CAM's by our DFT code. DD-RSH-CAM's share of exact exchange falls from 100% at short range to 29% at long range, which is the inverse of the crystal's electronic permittivity, and is half way between at 0.4 Å.", "Only its likeliest places were calculated, so a lower one may have been missed. Only the nearest neighbours are listed, so longer bonds may be left out.", "In our tests on nine oxides of Zn, Cd or main-group metals, DD-RSH-CAM's gap was always wider than the measured one, by 0.7 eV on average. So this gap may be too wide, and levels may lie nearer one edge or both than is given.", "The remaining notes are on the crystal's structure and ground state.", "The gap in r²SCAN is typically 20 to 30% too narrow, by our tests."], "caution": "Some of these results are doubtful; see the notes after them.", "values": {"host_band_gap_eV": 5.83, "stable_charges": [0, -2], "further_charges_may_be_stable": true, "transition_levels": [{"charges": "0/-2", "above_valence_band_eV": 3.38, "below_conduction_band_eV": 2.45}]}, "structure": {"cell": {"a": 6.825, "b": 10.39, "c": 6.044}, "sites": [["Mg", "4c", 0, 0.0601, 0.25], ["Se", "8d", 0.1329, 0.3456, 0.0304], ["O", "4c", 0, 0.4315, 0.25], ["O", "8d", 0.1576, 0.0679, 0.5477], ["O", "8d", 0.1912, 0.2086, 0.1572]], "relaxed_in": "r²SCAN", "starting_structure": "a calculated one from the Materials Project"}, "ground_state": {"method": "r²SCAN", "program": "our DFT code", "energy_above_hull_meV_per_atom": 0, "magnetic_order": "none"}, "notes_on_the_results": {"notes": ["As the Fermi level rises through the gap, the defect's charge goes from 0 to −2. (0/−2) lies 3.38 eV above the valence-band top and 2.45 eV below the conduction-band bottom. It takes more than one electron at once (negative U), and there the charge −1 lies 0.26 eV higher. No positive state was found to be stable in the gap.", "Counting from the valence-band top, the study from r²SCAN's energies, in HSE06's gap of 4.4 eV, has (0/−1) unsettled at 1.99 eV; (−1/−2) at 2.44 eV. That puts (−1/−2) 1.96 eV below HSE06's conduction-band bottom. That study's energy at a charge of −1 isn't plain r²SCAN's, whose self-interaction tends to spread a carrier. The trapped hole's energy is taken from its orbital, as calculated in the same structure without that carrier.", "At a charge of −2, it has 1 Se at 1.62 Å, and 2 O atoms have moved 0.7 to 0.8 Å away from it. At a charge of 0, it has 1 O at 1.46 Å, and one O atom has moved 0.8 Å away from it.", "At a charge of −2, DD-RSH-CAM leaves a force of 2.8 eV/Å, net of any in the perfect cell, on an atom, so that state might gain up to some tenths of an eV by relaxing. With self-interaction taken out, the study in r²SCAN traps a hole 2.44 eV from the valence-band top, at a charge of −1. Methods can differ by half an eV or more on such a carrier, even on one structure.", "No run was made at a positive charge, since the search stops where PBEsol shows no level of the defect's own for more holes, so such a state isn't ruled out."]}, "run_times": {"this_property": ["Our DFT code, r²SCAN DFPT permittivity and Born charges with their ground state (32 atoms, 24 k-points, further k-points of its own for the field's response): 32 s on 16 vCPUs (AMD EPYC).", "Our DFT code, RPA@r²SCAN dielectric matrix at one q-point with its ground state (32 atoms, 2 k-points, 1,788 empty bands, 150 eV screening cutoff): 86 s on 16 vCPUs (AMD EPYC).", "Our DFT code, DD-RSH-CAM single point (32 atoms, 18 k-points): 2.7 min on 16 vCPUs (AMD EPYC).", "Our DFT code, DD-RSH-CAM's screened stand-in single point with band energies (32 atoms, 18 k-points, bands at 1 k-point): 2.6 min on 16 vCPUs (AMD EPYC).", "Our DFT code, r²SCAN single point (32 atoms, 24 k-points): 16 s on 4 vCPUs (AMD EPYC).", "Our DFT code, HSE06 single point with band energies (32 atoms, 18 k-points, bands at 1 k-point): 92 s on 16 vCPUs (AMD EPYC).", "Our DFT code, r²SCAN single point with band energies (32 atoms, 75 k-points, bands at 4 k-points): 11 s on 16 vCPUs (AMD EPYC).", "Our DFT code, r²SCAN DFPT Γ-point phonons, permittivity and Born charges with their ground state (32 atoms, 24 k-points, further k-points of its own for the field's response): 2.1 min on 16 vCPUs (AMD EPYC).", "pydefect, finite-size charge corrections, 14 runs: 2 to 4 s each on 4 vCPUs (AMD EPYC), summing to 36 s.", "Its runs, timed or not, include those on the perfect crystal, and the semilocal search for the defect's structures."]}}